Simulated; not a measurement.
{"step": "CH2CH* → CH2* + CH*", "face": "TaSi₂(10-12)", "about": "Part of a network of reactions for the thermal atomic layer deposition of TaSi2 on itself. The slab was cut from the crystal at rev-vdW-DF2's lattice (a = 4.800, c = 6.586 Å), and is 7.6 Å thick, with its lowest 52% of atoms held and Si outermost. In rev-vdW-DF2 it had the lowest surface energy of 24 endings of 6 low-index faces that aren't polar, each in its smallest cell, at chemical potentials midway between those of the film's equilibria with its two neighbouring solids. In rev-vdW-DF2's tests of this slab with Cl, CO and an adatom, a finer k-mesh than the energies' moved an energy of adsorption by up to 0.009 eV (0.6%), a wider cell (where the site was the same) by 0.01 eV (0.7%), and more held layers by 0.06 eV (3.8%), where the percentages are of those energies' mean size.", "method": "Plane-wave PAW DFT in our DFT code. rev-vdW-DF2 made the structures and vibrations, from starts that learned potentials proposed, and r²SCAN+rVV10, optB88-vdW and RPBE are single points on those structures. optB88-vdW is close kin to rev-vdW-DF2, so their agreement shows little, and RPBE has no dispersion, so it binds large fragments too weakly. A star marks what is adsorbed. Each fragment is alone in its cell on a clean face, where a film that grows is crowded and rough. Energies are electronic, with no zero-point energy unless they say so. The slab is Ta27Si60, with its lowest 45 atoms held, in a cell of 1.53 nm² by 22.5 Å, with a dipole correction. Its k-mesh is 2×2 shifted for structures and 3×3 shifted for energies, which are extrapolated from a Gaussian smearing of 0.2 eV. Each energy had a search for lower electronic states. rev-vdW-DF2's also tested for a magnet, and the other methods have spin only where it found one. Wavenumbers are with the slab held still, so by the reduced mass the stretch of a bond to one of its atoms is too low, by up to about half where that atom is much the lighter. Reactants and products are each at their lowest found, and apart, from runs that aren't among those timed here. Atoms count as bonded within 1.22 times the sum of their covalent radii plus 0.1 Å, and hollows of different stacking aren't told apart.", "search": "The learned potential PET-MAD began 18 scans and 40 guesses with the bonds half made, and refined the lowest, which it also tried at 24 other places. Another learned potential climbed from 32 copies of the lowest tops. DFT tried 3 of the lowest paths, and a lower one may exist. Moves between sites and conformers are taken to be faster than the step. One calculator jumped between all these structures, which is the likely cause of any warning on its trajectory's energy.", "known_errors": ["Against 15 barriers of small molecules on Ru, Rh, Ir and NiAl, derived from measurements (three are those of functionals that match molecular beams, one of them RPBE), the mean absolute error was 0.41 eV (46% of the mean size) in rev-vdW-DF2, 0.50 (55%) in r²SCAN+rVV10, 0.35 (39%) in optB88-vdW and 0.16 (18%) in RPBE. On average rev-vdW-DF2 put the 7 from the gas 0.56 eV (77%) too low, the 5 splittings on the surface 0.29 eV (31%) too low and the 3 recombinations 0.28 eV (22%) too high. In rev-vdW-DF2, 29 differences between them of over 0.2 eV (0.87 on average) were 58% off, and 86% had the right sign. So rev-vdW-DF2 missed our pass mark (0.2 eV and 25%, with differences under 50% off and 85% right in sign). RPBE met it. Trends between faces are barely tested. No measured case had a halogen, a precursor or a large ligand, or was on Mo or a silicide.", "A random 162 steps were searched again on PET-MAD alone, about three times as hard and from another seed. In rev-vdW-DF2 its top was over 0.1 eV lower (about 14% of a typical barrier) in 24, and that much higher in 11. Only 10 of the lower ones were converged saddles that lead to the products, and those were at most 0.5 eV lower.", "As a test of the program alone, VASP made r²SCAN+rVV10 single points on the same structures for 1099 steps of smaller fragments without spin. Its barriers differed from our DFT code's by a mean 0.004 eV (0.6% of their mean size), and by at most 0.03."], "outcome": "The top is a saddle that was converged on DFT's forces, with a negative curvature along its mode. DFT relaxations from its two sides gave the structures before and after it. Those could stop at 0.05 eV/Å, so either may be a shelf and no true minimum.", "top_above_the_reactants_eV": {"rev-vdW-DF2": 0.71, "r²SCAN+rVV10": 0.85, "optB88-vdW": 0.72, "RPBE": 0.83, "range": "0.14 eV, 18% of their mean size (0.14 eV without RPBE)"}, "reaction_energy_eV": {"rev-vdW-DF2": -0.31, "r²SCAN+rVV10": -0.27, "optB88-vdW": -0.41, "RPBE": -0.11, "range": "0.30 eV, 109% of their mean size (0.14 eV without RPBE)", "signs": "agree"}, "rates": {"about": "By transition-state theory, at kT/h over the highest in free energy of the top and the two sides, with no tunnelling, diffusion or count of equivalent paths. Where two fragments meet, a constant is per site, and is to be multiplied by both coverages. The adsorbate's atoms vibrate harmonically on a rigid slab, with imaginary modes and those under 50 cm⁻¹ raised to that, which understates the entropy of what is loosely bound.", "°C": [200, 300, 400], "forward": {"rev-vdW-DF2_zero_point_change_to_the_top_eV": -0.08, "rev-vdW-DF2_prefactor_over_the_top_at_300_°C_per_s": "5.6e+12", "log10_rate_constant_per_s": {"rev-vdW-DF2": [5.9, 7.2, 8.0], "r²SCAN+rVV10": [4.4, 5.9, 7.0], "optB88-vdW": [5.9, 7.1, 8.0], "RPBE": [4.6, 6.1, 7.2], "range": [1.5, 1.3, 1.0], "range_without_RPBE": [1.5, 1.3, 1.0]}}, "backward": {"rev-vdW-DF2_zero_point_change_to_the_top_eV": 0.01, "rev-vdW-DF2_prefactor_over_the_top_at_300_°C_per_s": "9.2e+12", "log10_rate_constant_per_s": {"rev-vdW-DF2": [1.9, 3.9, 5.2], "r²SCAN+rVV10": [0.9, 3.0, 4.5], "optB88-vdW": [0.8, 3.0, 4.5], "RPBE": [2.8, 4.6, 5.9], "range": [2.0, 1.6, 1.4], "range_without_RPBE": [1.1, 0.9, 0.7]}}}, "in_rev-vdW-DF2": {"apart": {"CH2CH*": "C to 1 Si and 1 Ta (×2)", "CH2*": "C to 1 Si and 2 Ta; H to 1 Ta", "CH*": "C to 2 Si and 1 Ta"}, "along_the_path": {"before": {"eV_against_the_top_on_the_structures_mesh": -0.21, "parting_C1–C3_Å": 1.56, "bonded": "C to 1 Si and 2 Ta; C to 1 Si and 1 Ta"}, "top": {"eV_against_the_top_on_the_structures_mesh": 0.0, "parting_C1–C3_Å": 1.96, "bonded": "C to 1 Si and 2 Ta; C to 1 Si and 1 Ta"}, "after": {"eV_against_the_top_on_the_structures_mesh": -0.5, "parting_C1–C3_Å": 2.74, "bonded": "C to 1 Si and 2 Ta; C to 1 Si and 1 Ta"}}, "at_the_top": {"bonds_to_the_slab_Å": {"C1–Si(s)": [1.93], "C1–Ta(s)": [2.25, 2.25], "C3–Si(s)": [1.94], "C3–Ta(s)": [2.32]}, "own_bonds_Å": {"C1–H2": 1.1, "C3–H4": 1.1, "C3–H5": 1.1}, "bader_charge_e": -1.85, "bader_charges_e": {"C1": -1.21, "H2": 0.08, "C3": -0.85, "H4": 0.07, "H5": 0.06}, "work_function_eV": {"clean": 4.94, "with_it": 4.56}, "d_band_centre_of_the_bonded_atoms_when_clean_eV": 0.62, "largest_move_of_a_slab_atom_Å": 0.14, "wavenumbers_cm-1": "367i 260 316 387 459 525 588 643 884 962 1018 1300 2971 3021 3051", "structure_Å": "C1 0.00 0.00 0.63; H2 -0.11 0.37 1.66; C3 -0.74 -1.74 1.16; H4 -1.58 -1.17 1.58; H5 -0.13 -2.17 1.95; Ta(s) -0.78 1.16 -1.13; Ta(s) 0.58 -1.68 -0.75; Si(s) 1.67 0.77 0.06; Si(s) -1.74 -2.91 -0.01"}}, "doubts": ["Some of these results are doubtful; see the notes after them."], "notes_on_the_results": {"doubts": ["CH2* moves an atom of the slab by 0.92 Å, so it doesn't simply lie on the face as that was cut."]}, "run_times": ["a search for a fragment's poses with the learned potential PET-MAD (92 atoms): 189 s on 16 vCPUs (AMD EPYC).", "a search for a step's saddles with the learned potential PET-MAD (92 atoms): 883 s on 16 vCPUs (AMD EPYC).", "rev-vdW-DF2 search for a saddle and its ends in our DFT code, with the learned potential PET-MAD choosing the steps (92 atoms): 817 s on 16 vCPUs (AMD EPYC).", "rev-vdW-DF2 relaxation of a slab in our DFT code (87 atoms): 36 s on 16 vCPUs (AMD EPYC).", "rev-vdW-DF2 single point on a slab in our DFT code, with a search for lower electronic states, 3 runs (87 to 92 atoms): 24 to 445 s each on 16 vCPUs (AMD EPYC, Intel Xeon).", "r²SCAN+rVV10 single point on a slab in our DFT code, with a search for lower electronic states, 2 runs (87 to 92 atoms): 109 to 162 s each on 16 vCPUs (AMD EPYC).", "optB88-vdW single point on a slab in our DFT code, with a search for lower electronic states, 2 runs (87 to 92 atoms): 45 to 67 s each on 16 vCPUs (AMD EPYC).", "RPBE single point on a slab in our DFT code, with a search for lower electronic states, 2 runs (87 to 92 atoms): 39 to 53 s each on 16 vCPUs (AMD EPYC).", "searches for saddles and their ends with a learned potential, and not DFT (92 atoms): 18 s on one shared H100.", "rev-vdW-DF2 force constants of an adsorbate by finite differences in our DFT code (92 atoms): 734 s on 16 vCPUs (AMD EPYC)."]}